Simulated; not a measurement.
{"formula": "InPuCl5", "space_group": "C2/c", "property": "magnetic ground state among collinear orders", "method": {"name": "r²SCAN+rVV10", "program": "dft", "known_error": "On compounds of Ce, Yb and the actinides in our tests, it told rightly whether a magnet has a net moment or is an antiferromagnet in 29 of 41, and gave moments to 30 of 43 that have no magnetic order. Its competing phases and elements may have used any of our builds. Put on one zero, their energies agreed within 0.13 meV per atom in nine of ten, but about one magnetic run in fifty ended in another state."}, "notes": ["The moments are spins alone, and a site's is that within a sphere whose radius is about 0.4 of its atom's shortest bond.", "A label such as Cl2 counts that element's sites, in the structure's order.", "The values with spin–orbit coupling rest on a further run, with no atom moved and the spins started along c. All the others leave it out. A small change in an actinide's spin doesn't show that the coupling matters little.", "A partly filled 5f shell has several states in r²SCAN, and a calculation can end in one that is up to 0.1 eV per atom above the lowest, with another gap and another ranking of the magnetic orders.", "The moments on plutonium are the spins alone, without the orbital moment, which opposes the spin and is usually as large or larger. The real moments on plutonium, and their order, may be quite different, or they may vanish.", "r²SCAN puts the filled 5f levels of plutonium too high and the empty ones too low, so the real gap may be much wider than r²SCAN's, as it was by 1.5 to 2 eV in our tests of three dioxides."], "caution": "Some of these results are doubtful; see the notes after them.", "values": {"magnetic_order": "ferromagnetic", "kind_of_order_is_decided_in_this_method": false, "net_moment_μB_per_formula_unit": 4.0, "magnetisation_T": 0.23, "site_moments_μB": {"Pu": 3.89, "Cl2": -0.04, "Cl3": -0.04}, "with_spin_orbit": {"sizes_of_spin_moments_μB": {"Pu": 3.68}, "net_spin_moment_μB_per_formula_unit": 3.85}, "without_it_on_the_same_k_points": {"sizes_of_spin_moments_μB": {"Pu": 3.89}, "net_spin_moment_μB_per_formula_unit": 4.0}, "list_of_orders": [{"order": "parallel spins", "energy_meV_per_magnetic_atom": 0}, {"order": "spins opposed in none of the Pu–Pu pairs at 5.42 Å and half at 6.76 Å", "energy_meV_per_magnetic_atom": 0.3}, {"order": "spins opposed in none of the Pu–Pu pairs at 5.42 Å and all at 6.76 Å", "energy_meV_per_magnetic_atom": 0.5}, {"order": "spins opposed in half of the Pu–Pu pairs at 5.42 Å and 3/4 at 6.76 Å", "energy_meV_per_magnetic_atom": 2.9}, {"order": "spins opposed in all of the Pu–Pu pairs at 5.42 Å and all at 6.76 Å", "energy_meV_per_magnetic_atom": 4.9}]}, "structure": {"cell": {"a": 11.335, "b": 7.364, "c": 10.837, "beta": 114.13}, "sites": [["In", "4e", 0, 0.4948, 0.25], ["Pu", "4a", 0, 0, 0], ["Cl", "4e", 0, 0.0422, 0.25], ["Cl", "8f", 0.1102, 0.3116, 1.0269], ["Cl", "8f", 0.2128, 0.1645, 0.6271]], "relaxed_in": "r²SCAN+rVV10", "starting_structure": "a guess, made by putting other elements into a known structure and scaling its cell"}, "ground_state": {"method": "r²SCAN+rVV10", "program": "dft", "energy_above_hull_meV_per_atom": 226}, "notes_on_the_results": {"notes": ["A second start reached a lower form with another magnetic state, so the kind of order isn't decided.", "By their coarse meshes of k-points, the list's energies can be several meV off.", "The crystal's relaxation moved far from the starting structure.", "Started from a learned potential's guess instead, DFT relaxes the crystal into another form, with space group P-1 and 29.06 Å³ per atom, which is 24 meV per atom lower, and which the energy above the hull doesn't count. That form is antiferromagnetic, with moments of up to 4.80 μB within atomic spheres.", "The magnetic order is undecided, since the lowest states are too close to rank with confidence. One of them has opposed spins and no net moment, and the values are for another. The pairs that Cl bridges at over 140° are Pu–Cl–Pu at 5.42 Å (167°).", "This is the lowest state found from 13 collinear starts. The list's distances and energies, per Pu, are from rougher runs with fewer k-points, on the structure relaxed from parallel spins. With the full k-points, and relaxed only where that promised a gain, the best other state lies 0.4 meV per Pu higher. In the rougher runs, an opposed order at +3.2 meV per Pu has a gap in r²SCAN+rVV10 that is 0.05 eV wider than parallel spins'. The list leaves out further states, from +3.1 up."]}}